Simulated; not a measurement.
{"formula": "V2Fe5", "space_group": "I4/mmm", "property": "magnetic ground state among collinear orders", "method": {"name": "r²SCAN", "program": "dft", "known_error": "On metals of V to Ni other than oxides and halides in our tests, it told rightly whether a magnet has a net moment or is an antiferromagnet in 82 of 96, made strong magnets' net moments 14% too large on average, and gave moments to 13 of 22 that have no magnetic order. Its competing phases and elements may have used any of our builds. Put on one zero, their energies agreed within 0.13 meV per atom in nine of ten, but about one magnetic run in fifty ended in another state."}, "notes": ["The moments are spins alone, and a site's is that within a sphere whose radius is about 0.4 of its atom's shortest bond.", "A label such as Fe1 counts that element's sites, in the structure's order.", "r²SCAN puts the magnetic metals Cr, Fe and Co too low in energy beside many of their compounds, so one that has been made can seem unstable, most of all where that element is among its competing phases.", "Plain r²SCAN's moments in the antiferromagnetic metals that we tested were about right where the measured ones are large, but 1 to 2 μB too high where those are about 2 μB or less. Plain r²SCAN also gives moments, small or large, to many metals that have no magnetic order."], "caution": "Some of these results are doubtful; see the notes after them.", "values": {"magnetic_order": "antiferromagnetic", "kind_of_order_is_decided_in_this_method": true, "net_moment_μB_per_formula_unit": 0.0, "site_moments_μB": {"V": [1.14, -1.14], "Fe1": [2.7, -2.7], "Fe2": [2.39, -2.39], "Fe3": [2.83, -2.83]}, "list_of_orders": [{"order": "the ground state's order (spins opposed in all of the Fe2–V pairs at 2.48 Å, none of the Fe1–Fe3 pairs at 2.48 Å, none of the Fe2–Fe3 pairs at 2.50 Å, all of the V–V pairs at 2.59 Å and none of the Fe1–Fe2 pairs at 2.81 Å)", "energy_meV_per_magnetic_atom": -7.3}, {"order": "parallel spins on Fe1, Fe2 and Fe3 with V opposed (0.8 μB on V)", "energy_meV_per_magnetic_atom": 0}, {"order": "spins opposed in all of the Fe2–V pairs at 2.48 Å, half of the Fe1–Fe3 pairs at 2.48 Å, none of the Fe2–Fe3 pairs at 2.50 Å, all of the V–V pairs at 2.59 Å and half of the Fe1–Fe2 pairs at 2.81 Å", "energy_meV_per_magnetic_atom": 78}]}, "structure": {"cell": {"a": 2.918, "c": 19.906}, "sites": [["V", "4e", 0, 0, 0.2892], ["Fe", "2a", 0, 0, 0], ["Fe", "4e", 0, 0, 0.1416], ["Fe", "4e", 0, 0, 0.4306]], "relaxed_in": "r²SCAN", "starting_structure": "a calculated one from the Alexandria database"}, "ground_state": {"method": "r²SCAN", "program": "dft", "energy_above_hull_meV_per_atom": 51}, "notes_on_the_results": {"notes": ["By their coarse meshes of k-points, the list's energies can be several meV off.", "Spins are opposed in all of the Fe2–V pairs at 2.48 Å and in none of the Fe1–Fe3 pairs at 2.48 Å.", "This is the lowest state found from 30 collinear starts. The list's distances and energies, per V or Fe atom, are from rougher runs with fewer k-points, on the structure relaxed from parallel spins. With the two compared states relaxed and with the full k-points, this state lies 8.7 meV per V or Fe atom below the state whose large Fe spins are parallel. The list leaves out further states, from +99 up."]}}